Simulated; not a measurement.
{"material": "Fd-3m PrPt₂(100) on Fd-3m MgCu₂(100)", "family": "joints between two conductors", "design": {"substrate": "MgCu2", "film": "PrPt2", "fit": 1}, "method": "One abrupt interface between two stoichiometric slabs in vacuum, at 0 K, with the film strained to the substrate. Indices are on the axes of each space group's standard setting. Each crystal was relaxed beforehand in r²SCAN+rVV10 in VASP. The learned potential PET-MAD ranked its faces and endings, and with D3 chose the arrangement, and but for magnetic metals and some other magnets set the film's thinning and inner displacements and each slab's far face, which DFT holds as they are. r²SCAN+rVV10 in our DFT code (PAW, 480 eV, dipole correction) relaxed up to 6 Å on each side of the interface, and the same atoms of each slab alone, for up to three pairs of endings. The values are those of the pair with the highest work of separation less the cost of its two cuts, which is the potential's less what the bare slabs gain in DFT.", "check_against_measurements": {"summary": "The works were compared with published values for 30 pairs. The 6 pairs of solid elements, whose values rest on estimated surface energies, were 0.27 J/m² off (root mean square), but the 24 of a metal on a carbide, nitride or boride, mostly measured as liquid drops and then raised by 28% (the median by which the solid metals' calculated surface energies exceed their liquids' measured surface tensions), were 1.3 J/m² too high on average, and their differences hardly beat predicting none (1.15 against 1.26 J/m²). The work functions of 41 faces, nearly all of elements, were 0.31 eV off, and 0.11 eV too low on average. Works between other compounds, and the distance, are unchecked. About a fifth of the library was added after this comparison: most of its magnets, ordered alloys and semimetals, every crystal of over 24 atoms, and those with Pr, Nd or a noble gas.", "properties": {"work of separation": {"bar": "missed, with an error in a change of 1.18 J/m², against a bar of 0.45 and 1.44 for predicting no change", "least_change_taken_as_resolved": "1.45 J/m²"}, "contact potential": {"bar": "missed, with an error in a change of 0.41 eV, against a bar of 0.30 and 0.82 for predicting no change", "least_change_taken_as_resolved": "0.45 eV"}}}, "warnings": ["The 4f electrons of Pr are held in the core, as for a trivalent atom, by pslibrary's PAW files with an added f projector that was set by agreement with VASP.", "Nothing tests how far the two crystals would react in time, or whether this interface could be grown. Other faces, endings or oxygen contents can give very different values."], "caution": "Some of these results are doubtful; see the notes after them.", "substrate": {"formula": "MgCu2", "space_group": "Fd-3m", "lattice_lengths_A": [6.94, 6.94, 6.94], "face": "(100)", "cells_in_the_ending": 1, "outer_planes_before_relaxing": "Mg, Cu₂ at 0.9 Å, Mg at 1.7 Å, Cu₂ at 2.6 Å", "on_the_relaxed_bare_face": "each element's outermost atom lies at a depth of 0.0 Å for Mg and 0.8 Å for Cu", "bare_work_function_eV": 3.7}, "film": {"formula": "PrPt2", "space_group": "Fd-3m", "lattice_lengths_A": [7.769, 7.769, 7.769], "face": "(100)", "cells_in_the_ending": 1, "outer_planes_before_relaxing": "Pt₂, Pr at 1.0 Å, Pt₂ at 1.9 Å, Pr at 2.9 Å", "on_the_relaxed_bare_face": "each element's outermost atom lies at a depth of 0.0 Å for Pt and 0.5 Å for Pr", "note": "The lattice lengths are the unstrained crystal's, and the bare levels the strained film's.", "bare_work_function_eV": 4.26}, "fit": "4 cells of PrPt₂(100) on 5 of MgCu₂(100), with [011] along [01-3], in 120.4 Å² and 177 atoms; the film is strained by −0.1% and −0.1% in the plane and +0.3% along its normal", "values": {"work_of_separation_J_per_m2": 2.8, "shortest_distance_across_A": 2.49, "contact_potential_eV": 0.56}, "standard_errors": {"work_of_separation_J_per_m2": 0.02, "contact_potential_eV": 0.58, "shortest_distance_across_A": 0.01}, "definitions": {"work_of_separation_J_per_m2": "The energy to part the interface into two relaxed slabs, with the film still strained.", "shortest_distance_across_A": "The shortest distance between an atom of the substrate and one of the film.", "contact_potential_eV": "The film's work function less the substrate's, on the bare faces that join.", "standard_errors": "Rough allowances for tied endings, a field in a slab, charge in r²SCAN's bands or a semimetal's gap on the k-mesh. They aren't statistical, and leave out the method's own error."}, "search": ["the learned potential PET-MAD, with D3's dispersion, relaxed 96 placings of 6 pairs of endings, and has a work of separation of 2.98 J/m² for this one", "MgCu₂ ends, before relaxing and in one cell of its face, in Mg, Cu₂ at 0.9 Å, Mg at 1.7 Å, Cu₂ at 2.6 Å", "PrPt₂ ends, before relaxing and in one cell of its face, in Pt₂, Pr at 1.0 Å, Pt₂ at 1.9 Å, Pr at 2.9 Å", "the potential has no spin, and was given La in place of Pr"], "other_endings": ["in the same DFT with MgCu₂ ending in Cu₂, Mg at 0.9 Å, Cu₂ at 1.7 Å, Mg at 2.6 Å and PrPt₂ ending in Pt, Pr at 1.0 Å, Pt₂ at 1.9 Å, Pr at 2.9 Å (the cut goes through a plane of Pt₂, and leaves it partly filled, with Pt), which ranks 0.01 J/m² behind: contact potential −0.60 eV and work of separation 2.84 J/m², with a bare work function of 4.29 eV for MgCu₂, a bare work function of 3.69 eV for PrPt₂ and Pt–Cu nearest across (its joined cell's furthest atom, of Cu, moved 3.07 Å; less sure, for a rearranged joined cell and the start of a reaction or of mixing)", "in the same DFT with MgCu₂ ending in Cu₂, Mg at 0.9 Å, Cu₂ at 1.7 Å, Mg at 2.6 Å and PrPt₂ ending in Pr, Pt₂ at 1.0 Å, Pr at 1.9 Å, Pt₂ at 2.9 Å, which ranks 0.12 J/m² behind: contact potential −1.18 eV and work of separation 2.57 J/m², with a bare work function of 4.29 eV for MgCu₂, a bare work function of 3.12 eV for PrPt₂ and Pt–Cu nearest across (its joined cell's furthest atom, of Cu, moved 2.23 Å; less sure, for a rearranged joined cell and a rearranged bare slab)", "another pair of endings ties with the first, in this ranking or in the potential's alone, so its values could have come first"], "bonding": "shortest distance across 2.49 Å (Pt–Mg, the film's atom first); contacts within 1.17 times their covalent radii and 0.7 Å of both atoms' shortest: Pt–Mg 18.3 per nm² at 2.49–2.96 Å, Pt–Cu 10.8 per nm² at 2.51–3.02 Å, Pr–Cu 6.6 per nm² at 2.99–3.41 Å, Pr–Mg 5.0 per nm² at 3.21–3.84 Å", "structure": {"cell_A": [[4.907, 9.814, 0.0], [-9.814, 4.907, 0.0], [0.0, 0.0, 38.4]], "symbols": "Cu Cu Mg Cu Cu Mg Cu Cu Mg Cu Cu Mg Cu Cu Mg Cu Cu Mg Cu Cu Mg Cu Cu Mg Cu Cu Mg Cu Cu Mg Cu Cu Mg Cu Cu Mg Cu Cu Mg Cu Cu Mg Cu Cu Mg Cu Cu Mg Cu Cu Mg Cu Cu Mg Cu Cu Mg Cu Cu Mg Cu Cu Mg Cu Cu Mg Cu Cu Mg Cu Cu Mg Cu Cu Mg Cu Cu Mg Cu Cu Mg Cu Cu Mg Cu Cu Mg Cu Cu Mg Cu Cu Mg Cu Cu Mg Cu Cu Mg Cu Cu Mg Cu Cu Mg Pr Pt Pt Pr Pt Pt Pr Pt Pt Pr Pt Pt Pr Pt Pt Pr Pt Pt Pr Pt Pt Pr Pt Pt Pr Pt Pt Pr Pt Pt Pr Pt Pt Pr Pt Pt Pr Pt Pt Pr Pt Pt Pr Pt Pt Pr Pt Pt Pr Pt Pt Pr Pt Pt Pr Pt Pt Pr Pt Pt Pr Pt Pt Pr Pt Pt Pr Pt Pt Pr Pt Pt", "substrate_atoms": 105, "positions_from_the_learned_potential_A": [[-4.91, 8.55, 7.68], [-4.91, 6.18, 7.68], [-2.46, 7.36, 8.35], [-1.23, 4.91, 9.28], [-3.68, 4.91, 9.29], [-4.91, 7.36, 10.15], [-2.46, 6.14, 10.98], [-2.45, 8.59, 10.98], [-4.91, 4.9, 11.86], [-3.68, 7.36, 12.7], [-1.23, 7.36, 12.7], [-2.45, 4.91, 13.56], [-4.92, 8.6, 14.46], [-4.92, 6.16, 14.44], [-2.48, 7.34, 15.27], [-1.22, 4.86, 16.16], [-3.68, 4.95, 16.12], [-4.89, 7.5, 17.12], [-2.32, 6.15, 17.92], [-2.19, 8.51, 17.71], [-5.15, 4.93, 18.44], [-4.91, 13.45, 7.68], [-4.91, 11.09, 7.68], [-2.46, 12.27, 8.35], [-1.23, 9.81, 9.28], [-3.68, 9.81, 9.29], [-4.91, 12.27, 10.15], [-2.46, 11.04, 10.98], [-2.45, 13.49, 10.98], [-4.91, 9.81, 11.86], [-3.68, 12.27, 12.7], [-1.23, 12.27, 12.7], [-2.48, 9.81, 13.53], [-4.91, 13.49, 14.44], [-4.92, 11.04, 14.45], [-2.58, 12.25, 15.28], [-1.27, 9.87, 15.95], [-3.67, 9.8, 16.18], [-4.89, 12.24, 17.56], [-2.36, 10.99, 17.87], [-2.38, 13.35, 17.79], [-3.7, 8.56, 19.71], [-0.0, 3.64, 7.68], [-0.0, 1.27, 7.68], [-7.37, 7.36, 8.35], [-6.14, 4.91, 9.28], [-8.59, 4.91, 9.29], [-0.0, 2.45, 10.15], [-7.36, 6.14, 10.98], [-7.36, 8.59, 10.98], [-4.91, 14.72, 11.86], [-8.59, 7.36, 12.7], [-6.13, 7.36, 12.7], [-7.37, 4.91, 13.57], [0.02, 3.66, 14.45], [0.01, 1.22, 14.45], [-7.37, 7.36, 15.31], [-6.21, 4.94, 16.09], [-8.62, 4.86, 16.2], [-0.03, 2.3, 17.15], [-7.46, 6.12, 17.91], [-7.28, 8.53, 17.92], [-1.25, 1.06, 19.7], [-0.0, 8.55, 7.68], [-0.0, 6.18, 7.68], [2.45, 7.36, 8.35], [-6.14, 9.81, 9.28], [1.23, 4.91, 9.29], [-0.0, 7.36, 10.15], [2.45, 6.14, 10.98], [2.45, 8.59, 10.98], [-0.0, 4.9, 11.86], [1.23, 7.36, 12.7], [3.68, 7.36, 12.7], [-7.35, 9.81, 13.58], [-0.02, 8.56, 14.36], [0.02, 6.09, 14.4], [2.57, 7.37, 15.3], [-6.11, 9.84, 16.23], [1.29, 4.88, 16.15], [0.04, 7.25, 16.82], [2.41, 6.27, 17.86], [2.39, 8.66, 17.86], [0.25, 4.84, 18.53], [-4.91, 3.64, 7.68], [-0.0, 11.09, 7.68], [-2.46, 2.46, 8.35], [3.67, 9.81, 9.28], [1.23, 9.81, 9.29], [-0.0, 12.27, 10.15], [-2.46, 1.23, 10.98], [-2.45, 3.68, 10.98], [-0.0, 9.81, 11.86], [-3.68, 2.45, 12.7], [-1.23, 2.45, 12.7], [2.48, 9.81, 13.53], [-4.93, 3.73, 14.38], [0.03, 11.05, 14.35], [-2.41, 2.48, 15.25], [3.68, 9.83, 16.17], [1.28, 9.76, 15.94], [-4.95, 2.54, 16.77], [2.2, 11.16, 17.66], [-2.64, 3.7, 17.94], [0.03, 9.8, 18.13], [0.01, 9.71, 30.72], [1.83, 7.2, 29.76], [3.1, 9.75, 29.77], [-3.67, 2.35, 28.8], [1.23, 9.1, 27.87], [-1.2, 10.31, 27.88], [-1.22, 1.12, 26.85], [0.62, 10.93, 25.88], [-0.6, 8.47, 25.89], [2.47, 8.45, 24.9], [-4.85, 2.98, 23.86], [-2.41, 1.72, 23.97], [0.03, 9.76, 22.9], [1.88, 7.3, 22.03], [3.23, 9.67, 22.1], [-4.2, 2.51, 20.46], [1.35, 9.35, 20.2], [-1.4, 10.09, 20.16], [-4.9, 12.16, 30.72], [-3.07, 9.66, 29.76], [-1.81, 12.21, 29.77], [-8.57, 4.8, 28.8], [-3.68, 11.55, 27.87], [3.71, 7.86, 27.88], [-6.12, 3.57, 26.85], [-4.28, 13.38, 25.88], [-5.51, 10.93, 25.89], [-2.45, 10.94, 24.9], [0.05, 0.51, 24.01], [-7.33, 4.22, 23.91], [-4.9, 12.17, 22.83], [-3.2, 9.75, 22.11], [-1.87, 12.14, 22.02], [-8.2, 4.55, 20.42], [-3.75, 11.45, 19.97], [3.7, 7.98, 19.94], [-2.45, 4.8, 30.72], [-0.62, 2.3, 29.76], [0.65, 4.85, 29.77], [-1.21, 7.26, 28.8], [-1.22, 4.19, 27.87], [-3.65, 5.41, 27.88], [1.24, 6.03, 26.85], [-1.83, 6.02, 25.88], [-3.06, 3.57, 25.89], [0.05, 3.58, 24.85], [-2.44, 7.86, 23.94], [-0.01, 6.61, 23.88], [-2.45, 4.76, 22.82], [-0.5, 2.27, 22.08], [0.64, 4.77, 21.84], [-0.82, 7.17, 20.6], [-1.43, 3.87, 20.14], [-3.46, 5.68, 20.13], [-7.36, 7.26, 30.72], [-5.53, 4.75, 29.76], [-4.26, 7.3, 29.77], [-6.12, 9.71, 28.8], [-6.13, 6.64, 27.87], [1.26, 2.95, 27.88], [-3.67, 8.48, 26.85], [-6.74, 8.48, 25.88], [-7.96, 6.02, 25.89], [-4.93, 6.02, 24.85], [2.46, 5.36, 23.88], [-4.91, 9.07, 24.03], [-7.34, 7.27, 22.69], [-5.56, 4.86, 21.86], [-4.34, 7.31, 22.07], [-6.52, 10.0, 20.44], [-5.95, 7.06, 19.81], [1.04, 2.6, 19.8]], "relaxed_positions_A": [[-4.91, 8.55, 7.68], [-4.91, 6.18, 7.68], [-2.46, 7.36, 8.35], [-1.23, 4.91, 9.28], [-3.68, 4.91, 9.29], [-4.91, 7.36, 10.15], [-2.46, 6.14, 10.98], [-2.45, 8.59, 10.98], [-4.91, 4.9, 11.86], [-3.68, 7.36, 12.7], [-1.23, 7.36, 12.7], [-2.45, 4.91, 13.59], [-4.91, 8.59, 14.47], [-4.93, 6.16, 14.45], [-2.47, 7.33, 15.33], [-1.22, 4.85, 16.2], [-3.68, 4.96, 16.17], [-4.89, 7.45, 17.17], [-2.28, 6.14, 17.99], [-2.18, 8.5, 17.76], [-5.22, 4.86, 18.54], [-4.91, 13.45, 7.68], [-4.91, 11.09, 7.68], [-2.46, 12.27, 8.35], [-1.23, 9.81, 9.28], [-3.68, 9.81, 9.29], [-4.91, 12.27, 10.15], [-2.46, 11.04, 10.98], [-2.45, 13.49, 10.98], [-4.91, 9.81, 11.86], [-3.68, 12.27, 12.7], [-1.23, 12.27, 12.7], [-2.48, 9.81, 13.54], [-4.9, 13.49, 14.45], [-4.92, 11.04, 14.47], [-2.58, 12.25, 15.33], [-1.28, 9.85, 15.98], [-3.67, 9.79, 16.2], [-4.89, 12.23, 17.58], [-2.37, 10.99, 17.91], [-2.45, 13.36, 17.85], [-3.72, 8.56, 19.73], [-0.0, 3.64, 7.68], [-0.0, 1.27, 7.68], [-7.37, 7.36, 8.35], [-6.14, 4.91, 9.28], [-8.59, 4.91, 9.29], [-0.0, 2.45, 10.15], [-7.36, 6.14, 10.98], [-7.36, 8.59, 10.98], [-4.91, 14.72, 11.86], [-8.59, 7.36, 12.7], [-6.13, 7.36, 12.7], [-7.37, 4.91, 13.59], [0.02, 3.66, 14.46], [-0.0, 1.22, 14.45], [-7.37, 7.36, 15.36], [-6.21, 4.94, 16.15], [-8.62, 4.9, 16.2], [-0.03, 2.34, 17.2], [-7.48, 6.11, 17.99], [-7.25, 8.54, 17.99], [-1.2, 1.04, 19.72], [-0.0, 8.55, 7.68], [-0.0, 6.18, 7.68], [2.45, 7.36, 8.35], [-6.14, 9.81, 9.28], [1.23, 4.91, 9.29], [-0.0, 7.36, 10.15], [2.45, 6.14, 10.98], [2.45, 8.59, 10.98], [-0.0, 4.9, 11.86], [1.23, 7.36, 12.7], [3.68, 7.36, 12.7], [-7.35, 9.81, 13.6], [-0.01, 8.57, 14.37], [0.04, 6.1, 14.43], [2.58, 7.37, 15.35], [-6.11, 9.81, 16.23], [1.3, 4.87, 16.19], [0.07, 7.26, 16.89], [2.47, 6.25, 17.93], [2.4, 8.66, 17.9], [0.32, 4.89, 18.6], [-4.91, 3.64, 7.68], [-0.0, 11.09, 7.68], [-2.46, 2.46, 8.35], [3.67, 9.81, 9.28], [1.23, 9.81, 9.29], [-0.0, 12.27, 10.15], [-2.46, 1.23, 10.98], [-2.45, 3.68, 10.98], [-0.0, 9.81, 11.86], [-3.68, 2.45, 12.7], [-1.23, 2.45, 12.7], [2.48, 9.81, 13.54], [-4.94, 3.72, 14.41], [0.01, 11.05, 14.36], [-2.42, 2.49, 15.3], [3.68, 9.84, 16.18], [1.29, 9.77, 15.97], [-4.96, 2.53, 16.84], [2.22, 11.16, 17.72], [-2.68, 3.71, 18.01], [0.03, 9.82, 18.15], [-0.0, 9.72, 30.67], [1.82, 7.21, 29.71], [3.09, 9.76, 29.71], [-3.68, 2.36, 28.75], [1.22, 9.11, 27.82], [-1.21, 10.32, 27.82], [-1.23, 1.13, 26.8], [0.61, 10.94, 25.83], [-0.61, 8.48, 25.84], [2.45, 8.47, 24.87], [-4.88, 3.0, 23.87], [-2.45, 1.73, 23.92], [0.01, 9.74, 22.9], [1.87, 7.31, 22.03], [3.23, 9.67, 22.09], [-4.1, 2.47, 20.55], [1.36, 9.31, 20.21], [-1.4, 10.12, 20.18], [-4.91, 12.17, 30.67], [-3.08, 9.66, 29.71], [-1.82, 12.21, 29.71], [-8.58, 4.81, 28.75], [-3.69, 11.56, 27.82], [3.7, 7.87, 27.82], [-6.13, 3.58, 26.8], [-4.29, 13.39, 25.83], [-5.52, 10.94, 25.84], [-2.45, 10.95, 24.88], [0.02, 0.53, 24.0], [-7.35, 4.22, 23.89], [-4.9, 12.17, 22.88], [-3.21, 9.76, 22.1], [-1.86, 12.12, 22.02], [-8.22, 4.56, 20.53], [-3.74, 11.47, 20.0], [3.7, 7.96, 19.96], [-2.46, 4.81, 30.67], [-0.63, 2.3, 29.71], [0.64, 4.85, 29.71], [-1.22, 7.26, 28.75], [-1.23, 4.2, 27.82], [-3.66, 5.42, 27.82], [1.23, 6.03, 26.8], [-1.84, 6.03, 25.83], [-3.07, 3.57, 25.84], [0.03, 3.58, 24.84], [-2.44, 7.89, 23.92], [-0.02, 6.62, 23.88], [-2.45, 4.79, 22.84], [-0.54, 2.29, 22.08], [0.63, 4.78, 21.89], [-0.86, 7.2, 20.62], [-1.4, 3.93, 20.16], [-3.5, 5.65, 20.16], [-7.36, 7.27, 30.67], [-5.54, 4.76, 29.71], [-4.27, 7.31, 29.71], [-6.13, 9.72, 28.75], [-6.14, 6.65, 27.82], [1.25, 2.96, 27.82], [-3.68, 8.49, 26.8], [-6.75, 8.48, 25.83], [-7.97, 6.03, 25.84], [-4.92, 6.03, 24.84], [2.45, 5.39, 23.88], [-4.92, 9.08, 23.99], [-7.35, 7.26, 22.75], [-5.54, 4.85, 21.89], [-4.34, 7.31, 22.08], [-6.49, 9.97, 20.56], [-5.97, 7.01, 19.89], [1.07, 2.65, 19.88]], "largest_force_eV_per_A": 0.023}, "notes_on_the_results": {"warnings": ["The joined cell has rearranged, moving an atom of Mg in MgCu₂ by 2.0 Å, and another search could end elsewhere.", "The crystals have begun to react or mix, and the values include that. These atoms have lost at least half of their shortest bonds to their own crystal, and are bonded to the other: 1 Mg of MgCu₂ (from Cu to Pt)."]}, "run_times": ["structure search with the learned potential PET-MAD and D3 (177 atoms): 737 s on 16 vCPUs (AMD EPYC).", "r²SCAN+rVV10 relaxation of a slab in our DFT code, 8 runs (72 to 177 atoms): 153 to 1,310 s each on 16 vCPUs (AMD EPYC, Intel Xeon).", "r²SCAN+rVV10 single point of a slab in our DFT code, 3 runs (177 atoms): 389 to 1,290 s each on 60 vCPUs (AMD EPYC, Intel Xeon).", "r²SCAN+rVV10 single point of a slab in our DFT code, 5 runs (72 to 105 atoms): 99 to 208 s each on 16 vCPUs (AMD EPYC)."]}